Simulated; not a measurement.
{"formula": "BaCaAgZn", "space_group": "Amm2", "property": "orbital make-up of the electronic states", "method": {"name": "r²SCAN, with Löwdin's projections of the states", "program": "our DFT code", "known_error": "In our tests on 61 crystals, our DFT code and VASP agreed within 0.05 eV on a centre and 1 point on a share nine times in ten, but another choice of orbitals often changes a share by 10 to 60% of itself, and typically moves a centre by 0.1 eV, or by 0.3 for an early metal's d and 0.7 for a metal's p."}, "notes": ["Our DFT code projects the states on free atoms' orbitals, made orthogonal by Löwdin's method, and our own script averages over energy, so counts and shares are approximate.", "A shell's centre is the mean energy of the middle 80% of its filled states, over all its element's atoms, and its marks are the means around their 10% and 90% points. Its count includes its share of the bonds, so a formally empty shell has one too.", "In our tests against measurement (in arXiv:1505.05245 and arXiv:2007.11150), r²SCAN put the d states of Zn and Cd 1.6 to 3.2 eV too high.", "Energies are from the Fermi level, and states are counted down to −12 eV, or −17 for Ba 5p and Zn 3d. A shell may have gaps between its marks, so its centre is a mean and needn't be a level. Weight in a distant band can pull a mark far out, and the centre too.", "Densities of states are of both spins, and are converged to about 5%, except beside narrow peaks and in dips. Those at the Fermi level are averaged over about 0.1 eV, so beside a steep edge they take in its tail.", "The empty d shells of Ba and Ca are projected on for the shares, and not for the counts.", "The d shells of Ba and Ca are wide enough to take in part of the neighbours' states, so their weight at the Fermi level can be too high.", "These states are calculated without spin–orbit coupling, which would split Ba 5p."], "caution": "Some of these results are doubtful; see the notes after them.", "values": {"filled_shells": {"Ba 5p": {"electrons_per_atom": 6.0, "centre_eV": -14.18, "lower_mark_eV": -14.3, "upper_mark_eV": -14.1}, "Ag 4d": {"electrons_per_atom": 9.9, "centre_eV": -5.03, "lower_mark_eV": -5.4, "upper_mark_eV": -4.7}, "Zn 3d": {"electrons_per_atom": 10.0, "centre_eV": -7.41, "lower_mark_eV": -7.5, "upper_mark_eV": -7.3}}, "states_at_the_fermi_level_per_eV_per_atom": 0.71, "mean_states_per_eV_per_atom_in_ranges_from_the_fermi_level": {"−1.5 to 0 eV": 0.49, "−0.3 to 0 eV": 0.77, "0 to 0.3 eV": 0.73, "0 to 1.5 eV": 0.95}, "shares_at_the_fermi_level_percent": {"Ba 5d": 40, "Ca 3d": 17, "Ag 4d": 1, "the rest": 41}, "states_at_the_fermi_level_per_eV_per_atom_of_its_element": {"Ba 5d": 1.14, "Ca 3d": 0.48, "Ag 4d": 0.029, "Zn 3d": 0.006}}, "structure": {"cell": {"a": 4.562, "b": 4.506, "c": 12.415}, "sites": [["Ba", "2a", 0, 0, 0], ["Ca", "2b", 0.5, 0, 0.2802], ["Ag", "2a", 0, 0, 0.7174], ["Zn", "2b", 0.5, 0, 0.6032]], "relaxed_in": "r²SCAN", "starting_structure": "a calculated one from the Alexandria database"}, "ground_state": {"method": "r²SCAN", "program": "our DFT code", "energy_above_hull_meV_per_atom": 49, "magnetic_order": "ferromagnetic", "kind_of_order_is_decided_in_this_method": false}, "notes_on_the_results": {"notes": ["Within 1.5 eV of the Fermi level the density of states, per eV and atom and averaged over about 0.1 eV, is highest (1.27) at +0.85 eV. Within 1.5 eV of the Fermi level it is lowest (0.13) at the lower end of that range.", "The rest of the states lies in shells that aren't named, such as most elements' outer s, or in no orbital, as between the atoms. At the Fermi level it is so large that the named shells are a poor description. Most metals' empty p shells aren't projected on, so their neighbours' counts and shares take in part of that weight.", "The remaining notes are on the crystal's structure and ground state.", "The magnetic order is undecided, since no order with opposed spins was tried. DFT often gives a metal weak moments that the real one lacks, so this one's may not be real."]}, "run_times": {"this_property": ["Our DFT code, r²SCAN single point with density of states, 2 runs (4 atoms, 648 k-points, 3,840-point k-mesh for the density of states, spin-polarised): 85 to 89 s each on 16 vCPUs (AMD EPYC).", "Of these, the runs added for the analysis of the shells (methods run: r²SCAN) used 24 vCPU-minutes.", "Of these, the runs added for the analysis of the Fermi level (methods run: r²SCAN) used 23 vCPU-minutes.", "A calculation may also rest on runs that weren't added for it."]}}